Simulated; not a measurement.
{"formula": "NaBaScCl6", "space_group": "P-31c", "property": "effective masses", "method": {"name": "r²SCAN+rVV10 without spin–orbit coupling or phonons, as the bare bands' conductivity masses, averaged over each edge's carriers at 300 K", "program": "The DFT code and BoltzTraP2 26.3.1"}, "notes": ["A carrier's mass is the harmonic mean over directions.", "The distance to the next band is the least at one k-point, among the states within 0.1 eV of the edge.", "Coordinates of k are in the reciprocal axes of the conventional cell.", "The remaining notes are on the crystal's structure and ground state.", "The gap of a halide in r²SCAN+rVV10 is typically 25 to 35% too narrow, by our tests."], "caution": "Some of these results are doubtful; see the notes after them.", "structure": {"cell": {"a": 6.846, "c": 12.788}, "sites": [["Na", "2c", "1/3", "2/3", 0.25], ["Ba", "2b", 0, 0, 0], ["Sc", "2d", "2/3", "1/3", 0.25], ["Cl", "12i", 0.0271, 0.3805, 0.6368]], "relaxed_in": "r²SCAN+rVV10", "starting_structure": "a calculated one from the Alexandria database"}, "values": {"electron_mass_mₑ": 19, "electron_masses_by_direction_mₑ": {"in the ab plane": 19, "along c": 18}, "electron_density_of_states_mass_mₑ": 23, "effective_density_of_conduction_states_at_300_K_per_cm3": 2.7e+21, "conduction_bottom_at": "M", "distance_to_the_next_conduction_band_eV": 0.0, "hole_mass_mₑ": 8.8, "hole_masses_by_direction_mₑ": {"in the ab plane": 14, "along c": 5.2}, "hole_density_of_states_mass_mₑ": 15, "effective_density_of_valence_states_at_300_K_per_cm3": 1.5e+21, "valence_top_at": "near k = (0.28, 0.06, 0)", "distance_to_the_next_valence_band_eV": 0.0}, "ground_state": {"method": "r²SCAN+rVV10", "program": "dft", "energy_above_hull_meV_per_atom": 38, "magnetic_order": "none"}, "notes_on_the_results": {"notes": ["A check of the slopes at some points suggests that the interpolation makes the electrons about 10% too heavy."], "on_the_method": {"known_error": "We have no test on bands as narrow as its electrons' and holes', whose masses depend strongly on the functional, and whose real carriers often hop as small polarons."}}, "run_times": {"this_property": ["r²SCAN+rVV10 single point with band energies, 5 runs (18 atoms, 32 k-points): from 11 s (bands at 24 k-points) to 44 s (bands at 320 k-points) on 16 vCPUs (Intel Xeon), summing to 2.1 min.", "r²SCAN+rVV10 single point with band energies (18 atoms, 32 k-points, bands at 1 k-point): 17 s on 4 vCPUs (Intel Xeon).", "BoltzTraP2, band interpolation and Boltzmann transport (18 atoms, 19 bands, 142 irreducible k-points): 8 s on 4 vCPUs (AMD EPYC).", "Together these used 36 vCPU-minutes."]}}